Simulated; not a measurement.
{"material": "amorphous Hf₇₃Si₂₇ oxide", "family": "amorphous high-κ oxides", "design": {"base": "Hf", "second": "Si", "second_percent": 27, "third": null, "third_percent": 0, "fourth": null, "fourth_percent": 0, "nitrogen": 0}, "nominal_atomic_percent": {"Hf": 24.33, "O": 66.67, "Si": 9.0}, "method": "One cell of this glass, which learned potentials quenched from the melt and DFT then relaxed. One cell's values scatter about the glass's. Springs kept the hot anions from pairing. So fast a quench leaves more disorder than a real glass has, and the composition may really crystallise or unmix. VASP then calculated the cells in r²SCAN+rVV10 at one k-point, without spin. A cell counts as relaxed if no force is over 0.15 eV/Å. A learned potential proposes how the ions follow a strain or a field, and directions in which it slides are pinned. That can leave one cell's modulus a fifth too high. The moduli are Voigt's averages, an upper bound. Neighbours are counted within 1.32 times the cation's usual distance to its three nearest anions, and their means are over the cations. The mean bond length averages each kind of bond's median. The formation energy is from the elements' crystals and molecules, whose runs had their own cutoff and k-meshes, with no correction. The electrons' responses are plain r²SCAN's. The spectrum is of independent electrons on a finer mesh, with the empty bands raised by HSE06's shift. Tauc's line is fitted where α is 30,000 to 200,000 per cm, and no gap is given where it ends well below the cells' lowest transitions. The index is at 633 nm, from ε∞ in a finite field, with that spectrum's dispersion.", "check_against_measurements": {"summary": "Against measurements on dense films and bulk glasses of oxides and oxynitrides, this method's mean error, and its root-mean-square error in a change, were: density 1% low and 5% (45 cases); Young's modulus 18% low and 21% (29 cases); index 1% high and 3% (34 cases); dielectric constant κ 3% low and 37% (76 cases); Tauc gap 13% low and 23% (31 cases, and 1 with no value). Over amorphous materials of all sorts, they were 1% high and 2% for 50 bond lengths, and 1% high and 13% for 53 coordination numbers. No formation energy or thermal conductivity was compared.", "properties": {"density": {"bar": "met", "least_change_taken_as_resolved": "12%"}, "Young's modulus": {"bar": "missed, with an error in a change of 21% (23% among films), against a bar of 11% and 64% for predicting no change", "least_change_taken_as_resolved": "26%"}, "refractive index": {"bar": "missed, with an error in a change of 4.1% among films, against a bar of 3.5% and 19% for predicting no change", "least_change_taken_as_resolved": "7%"}, "dielectric constant κ": {"bar": "missed, with an error in a change of 37% (45% among films), against a bar of 15% and 90% for predicting no change", "least_change_taken_as_resolved": "57%"}, "Tauc gap": {"bar": "missed, with an error in a change of 23%, against a bar of 9% and 39% for predicting no change", "least_change_taken_as_resolved": "26%"}, "mean bond length": {"bar": "missed, with an error in a change of 2.7% among films, against a bar of 2% and 22% for predicting no change", "least_change_taken_as_resolved": "4%"}, "mean coordination number": {"bar": "missed, with an error in a change of 13% (15% among films), against a bar of 10% and 69% for predicting no change", "least_change_taken_as_resolved": "17%"}}}, "atoms_in_the_cell": {"Hf": 24, "O": 66, "Si": 9}, "density_g_per_cm3": 7.681, "youngs_modulus_gpa": 126.127, "mean_coordination": 5.697, "mean_bond_length_angstrom": 2.008, "formation_energy_ev_per_atom": -3.504, "bulk_modulus_gpa": 99.036, "shear_modulus_gpa": 48.972, "failures": [], "structure_from_the_learned_potential": {"cubic_cell_side_angstrom": 10.715, "positions_angstrom": {"Hf": [[2.719, 2.832, 4.55], [5.071, 5.033, 1.892], [4.199, 10.548, 6.093], [2.515, 3.227, 0.892], [8.227, 3.311, 6.65], [8.68, 1.09, 8.777], [10.262, 5.609, 0.923], [2.016, 5.449, 9.265], [1.896, 0.043, 0.728], [4.487, 7.983, 0.413], [4.972, 0.861, 9.684], [9.209, 5.296, 4.073], [7.228, 8.859, 9.458], [4.007, 7.417, 7.728], [10.471, 8.466, 9.766], [7.324, 2.19, 1.819], [1.953, 5.781, 2.912], [7.571, 7.733, 1.67], [4.501, 3.358, 7.366], [4.748, 0.238, 2.416], [9.218, 7.412, 6.692], [1.054, 2.478, 7.973], [7.56, 0.449, 5.092], [4.2, 7.605, 4.018]], "O": [[5.94, 3.432, 2.934], [4.893, 8.974, 2.738], [9.879, 2.433, 7.464], [4.02, 8.457, 5.846], [2.007, 4.828, 5.003], [10.612, 1.491, 9.566], [10.567, 8.128, 7.823], [6.586, 0.792, 3.161], [3.965, 9.996, 0.415], [9.062, 9.833, 9.149], [10.6, 6.132, 5.678], [3.187, 1.413, 1.667], [3.077, 3.988, 2.804], [6.834, 3.815, 0.632], [7.668, 7.459, 8.013], [8.77, 9.343, 5.677], [5.383, 2.861, 9.296], [5.09, 5.875, 3.795], [2.61, 2.723, 6.572], [2.824, 0.933, 9.58], [5.335, 8.151, 9.203], [1.439, 0.493, 7.404], [10.607, 8.985, 3.704], [1.584, 5.058, 0.812], [8.41, 5.438, 7.049], [6.984, 2.454, 5.151], [1.471, 9.599, 9.666], [9.93, 3.802, 0.206], [3.764, 0.899, 4.356], [6.474, 9.029, 0.584], [0.941, 4.574, 7.563], [8.75, 7.204, 4.575], [5.963, 10.136, 5.598], [8.693, 1.467, 0.412], [0.669, 7.245, 1.875], [2.29, 7.313, 4.065], [7.342, 4.809, 4.679], [5.998, 6.619, 1.091], [2.137, 9.581, 2.347], [9.393, 0.893, 4.354], [0.081, 9.588, 1.007], [8.729, 7.749, 0.046], [4.67, 3.58, 5.253], [0.094, 4.957, 2.887], [0.909, 2.284, 3.959], [5.74, 1.233, 0.818], [6.709, 5.367, 9.276], [8.042, 9.131, 3.041], [4.118, 4.171, 0.393], [9.646, 3.519, 5.114], [3.591, 6.653, 1.829], [3.152, 7.111, 9.749], [3.479, 9.592, 7.947], [6.709, 0.084, 9.115], [0.226, 6.466, 9.88], [2.144, 6.671, 7.16], [7.892, 1.155, 6.947], [8.612, 6.015, 2.167], [0.766, 1.815, 1.145], [4.635, 1.236, 7.527], [1.895, 3.399, 9.613], [6.37, 4.164, 7.14], [9.038, 2.871, 2.763], [7.9, 3.013, 8.946], [3.725, 4.965, 8.2], [5.607, 6.547, 6.963]], "Si": [[6.696, 3.802, 9.731], [10.161, 2.209, 0.267], [9.093, 8.763, 4.19], [1.298, 5.569, 6.29], [6.135, 3.742, 4.529], [2.262, 10.466, 8.537], [6.876, 5.823, 7.687], [0.71, 8.799, 2.325], [10.003, 2.323, 3.994]]}}, "structure_relaxed_by_dft": {"cubic_cell_side_angstrom": 10.653, "positions_angstrom": {"Hf": [[2.722, 2.75, 4.503], [5.075, 4.918, 1.766], [4.148, 10.44, 6.071], [2.463, 3.167, 0.866], [8.147, 3.332, 6.518], [8.594, 1.1, 8.662], [10.193, 5.569, 0.935], [1.987, 5.416, 9.233], [1.877, 0.019, 0.74], [4.476, 7.901, 0.463], [4.928, 0.855, 9.6], [9.209, 5.353, 4.071], [7.189, 8.811, 9.446], [3.991, 7.332, 7.727], [10.396, 8.432, 9.717], [7.23, 2.151, 1.796], [1.964, 5.701, 2.918], [7.543, 7.758, 1.738], [4.45, 3.345, 7.305], [4.675, 0.151, 2.398], [9.16, 7.444, 6.644], [1.002, 2.452, 7.887], [7.416, 0.551, 5.039], [4.321, 7.406, 4.118]], "O": [[5.931, 3.417, 2.879], [4.922, 8.809, 2.829], [9.795, 2.328, 7.288], [3.96, 8.382, 5.849], [1.973, 4.771, 4.967], [10.515, 1.519, 9.468], [10.535, 8.083, 7.787], [6.475, 0.772, 3.132], [3.933, 9.897, 0.452], [9.009, 9.787, 9.068], [10.548, 6.155, 5.616], [3.149, 1.387, 1.679], [3.08, 3.916, 2.759], [6.771, 3.811, 0.595], [7.619, 7.458, 7.964], [8.717, 9.369, 5.714], [5.379, 2.838, 9.194], [5.184, 5.564, 3.862], [2.572, 2.697, 6.525], [2.793, 0.925, 9.563], [5.324, 8.024, 9.206], [1.467, 0.462, 7.336], [10.624, 8.99, 3.772], [1.58, 5.026, 0.812], [8.38, 5.451, 6.994], [6.883, 2.554, 5.04], [1.454, 9.539, 9.626], [9.851, 3.788, 0.19], [3.738, 0.835, 4.326], [6.413, 9.011, 0.64], [0.895, 4.547, 7.509], [8.693, 7.279, 4.522], [5.931, 10.041, 5.612], [8.57, 1.445, 0.324], [0.694, 7.184, 1.962], [2.416, 7.204, 4.098], [7.39, 4.829, 4.678], [6.016, 6.58, 1.134], [2.194, 9.508, 2.371], [9.31, 0.882, 4.404], [0.1, 9.509, 1.055], [8.663, 7.748, 0.082], [4.595, 3.529, 5.226], [0.096, 4.872, 2.855], [0.919, 2.205, 3.894], [5.656, 1.221, 0.803], [6.633, 5.378, 9.191], [8.069, 9.233, 3.025], [4.059, 4.122, 0.303], [9.615, 3.517, 5.006], [3.657, 6.524, 1.909], [3.119, 7.054, 9.765], [3.516, 9.521, 7.986], [6.653, 0.07, 9.048], [0.225, 6.443, 9.85], [2.114, 6.645, 7.136], [7.677, 1.255, 6.895], [8.58, 6.02, 2.176], [0.73, 1.779, 1.105], [4.56, 1.224, 7.477], [1.876, 3.372, 9.522], [6.299, 4.203, 7.048], [9.025, 2.707, 2.636], [7.899, 3.064, 8.848], [3.73, 5.012, 8.125], [5.6, 6.583, 6.822]], "Si": [[6.672, 3.807, 9.624], [10.042, 2.189, 0.255], [9.081, 8.858, 4.212], [1.282, 5.546, 6.246], [6.001, 3.981, 4.443], [2.258, 10.393, 8.501], [6.84, 5.83, 7.601], [0.754, 8.746, 2.383], [9.951, 2.277, 3.935]]}}, "run_times": ["melt and quench on the learned potential PET-MAD-S 1.6, 4 runs (99 to 102 atoms): 4,210 to 7,754 s each on 4 vCPUs (AMD EPYC, Intel Xeon).", "r²SCAN+rVV10 relaxation in VASP, 6 runs (99 to 102 atoms): 311 to 1,944 s each on 16 vCPUs (AMD EPYC, Intel Xeon).", "r²SCAN response to a field in VASP, 4 runs (99 to 102 atoms): 719 to 2,258 s each on 16 vCPUs (AMD EPYC, Intel Xeon).", "r²SCAN+rVV10 force constants in VASP, 4 runs (99 to 102 atoms): 598 to 860 s each on 16 vCPUs (AMD EPYC, Intel Xeon).", "r²SCAN+rVV10 elastic constants in VASP, 5 runs (99 to 102 atoms): 877 to 1,392 s each on 16 vCPUs (AMD EPYC, Intel Xeon).", "HSE06 levels in VASP, 4 runs (99 to 102 atoms): 152 to 245 s each on 16 vCPUs (AMD EPYC, Intel Xeon).", "r²SCAN optical spectrum in VASP, 4 runs (99 to 102 atoms): 516 to 1,072 s each on 16 vCPUs (AMD EPYC, Intel Xeon).", "melt and quench on the learned potential PET-MAD-S 1.6 (with VASP's single points, to correct its pressure), 2 runs (99 atoms): 3,587 to 3,646 s each on 4 vCPUs (Intel Xeon).", "r²SCAN+rVV10 elastic constants in VASP, with no result: 1,846 s on 16 vCPUs (AMD EPYC)."]}